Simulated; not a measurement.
{"formula": "Rh2CrAl", "space_group": "P4/mmm", "property": "orbital make-up of the electronic states", "method": {"name": "r²SCAN, with Löwdin's projections of the states", "program": "our DFT code", "known_error": "In our tests on 61 crystals, our DFT code and VASP agreed within 0.05 eV on a centre and 1 point on a share nine times in ten, but another choice of orbitals often changes a share by 10 to 60% of itself, and typically moves a centre by 0.1 eV, or by 0.3 for an early metal's d and 0.7 for a metal's p."}, "notes": ["Our DFT code projects the states on free atoms' orbitals, made orthogonal by Löwdin's method, and our own script averages over energy, so counts and shares are approximate.", "A shell's centre is the mean energy of the middle 80% of its filled states, over all its element's atoms, and its marks are the means around their 10% and 90% points. Its count includes its share of the bonds, so a formally empty shell has one too.", "Energies are from the Fermi level, and states are counted down to −12 eV, or −17 for Cr 3d and Al 3p. A shell may have gaps between its marks, so its centre is a mean and needn't be a level. Weight in a distant band can pull a mark far out, and the centre too.", "Densities of states are of both spins, and are converged to about 5%, except beside narrow peaks and in dips. Those at the Fermi level are averaged over about 0.1 eV, so beside a steep edge they take in its tail.", "The rest of the states lies in shells that aren't named, such as most elements' outer s, or in no orbital, as between the atoms. Most metals' empty p shells aren't projected on, so their neighbours' counts and shares take in part of that weight.", "The remaining notes are on the crystal's structure and ground state.", "r²SCAN puts the magnetic metals Cr, Fe and Co too low in energy beside many of their compounds, so one that has been made can seem unstable, most of all where that element is among its competing phases.", "r²SCAN can give a metal moments that are too large, or that the real one lacks, and can choose the wrong order."], "values": {"filled_shells": {"Rh 4d": {"electrons_per_atom": 8.4, "centre_eV": -3.09, "lower_mark_eV": -5.0, "upper_mark_eV": -1.2}, "Cr 3d": {"electrons_per_atom": 4.8, "centre_eV": -2.11, "lower_mark_eV": -4.7, "upper_mark_eV": -0.4}, "Al 3p": {"electrons_per_atom": 2.2, "centre_eV": -3.99, "lower_mark_eV": -6.6, "upper_mark_eV": -1.3}}, "states_at_the_fermi_level_per_eV_per_atom": 0.51, "mean_states_per_eV_per_atom_in_ranges_from_the_fermi_level": {"−1.5 to 0 eV": 0.78, "−0.3 to 0 eV": 0.68, "0 to 0.3 eV": 0.49, "0 to 1.5 eV": 0.49}, "shares_at_the_fermi_level_percent": {"Rh 4d": 59, "Cr 3d": 35, "Al 3p": 2, "the rest": 4}, "states_at_the_fermi_level_per_eV_per_atom_of_its_element": {"Rh 4d": 0.6, "Cr 3d": 0.71, "Al 3p": 0.05}}, "structure": {"cell": {"a": 4.245, "c": 3.009}, "sites": [["Rh", "2e", 0, 0.5, 0.5], ["Cr", "1a", 0, 0, 0], ["Al", "1c", 0.5, 0.5, 0]], "relaxed_in": "r²SCAN", "starting_structure": "a calculated one from the Alexandria database"}, "ground_state": {"method": "r²SCAN", "program": "our DFT code", "energy_above_hull_meV_per_atom": 6, "magnetic_order": "antiferromagnetic"}, "notes_on_the_results": {"notes": ["Within 1.5 eV of the Fermi level the density of states, per eV and atom and averaged over about 0.1 eV, is highest (1.47) at −0.70 eV. It stays above half of that from −1.03 to −0.53 eV. Within 1.5 eV of the Fermi level it is lowest (0.26) at +0.55 eV."]}, "run_times": {"this_property": ["Our DFT code, r²SCAN single point with density of states (8 atoms, 9×9×9 k-mesh, 16×16×16 k-mesh for the density of states, spin-polarised): 24 s on 16 vCPUs (Intel Xeon)."]}}